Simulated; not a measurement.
{"formula": "YMg2Ti3S8", "space_group": "R-3m", "property": "relaxed structure and formation energy", "method": {"name": "r²SCAN", "program": "dft", "known_error": "On compounds other than oxides and halides in our tests, it missed measured formation enthalpies by 0.06 eV per atom and volumes by 1.6% on average. Its competing phases and elements may have used any of our builds. Put on one zero, their energies agreed within 0.13 meV per atom in nine of ten, but about one magnetic run in fifty ended in another state."}, "notes": ["A learned potential took the relaxation's first steps, and DFT finished it. No distortion of lower symmetry was looked for, except any that an order of spins or orbitals brings, so the crystal may be unstable against one.", "The hull is built from a list of measured and predicted phases of these elements, in the same method. Most of those were relaxed by a learned potential and then loosely by DFT, which in a few left the potential's cell as it was.", "In our tests the cohesive energies of 22 transition metals missed by 0.4 eV per atom on average, and a compound carries its elements' errors in proportion.", "A label such as S1 counts that element's sites, in the structure's order.", "Our list of phases has no other structure of this formula, so none was compared.", "The relaxed crystal is itself among the listed phases, one from the Materials Project.", "Its gap is called direct or indirect in the zone of the magnetic cell, which is twice as large as the crystal's primitive cell and folds its bands.", "r²SCAN can choose the wrong magnetic order, or give one to a crystal that really has none."], "caution": "Some of these results are doubtful; see the notes after them.", "values": {"formation_energy_eV_per_atom": -1.717, "energy_above_hull_meV_per_atom": 71, "cohesive_energy_eV_per_atom": 4.95, "band_gap_eV": 0.2, "gap_is_direct": false, "least_direct_gap_eV": 0.45, "density_g_per_cm3": 3.03, "volume_Å3_per_atom": 21.05, "magnetic_order": "antiferromagnetic", "kind_of_order_is_decided_in_this_method": true, "net_moment_μB_per_formula_unit": 0.0, "dimensions_of_bonding": 3, "is_polar": false, "nearest_neighbours_Å": {"Mg–S": 2.44, "Ti–S": 2.51, "Y–S": 2.69}, "neighbours": {"Y": "6 S at 2.69 Å [YS₆ octahedron, angles 83 to 97°]", "Mg": "4 S (3 at 2.44 and 1 at 2.47 Å) [MgS₄ tetrahedron, angles 104 to 115°]", "Ti": "6 S (4 at 2.51 and 2 at 2.54 Å) [TiS₆ octahedron, angles 86 to 94°]", "S1": "1 Mg at 2.47 Å and 3 Ti at 2.54 Å", "S2": "1 Mg at 2.44 Å, 2 Ti at 2.51 Å and 1 Y at 2.69 Å"}, "shortest_distances_of_other_pairs_Å": {"Ti–Ti": 3.69, "Y–Ti": 3.78}, "lowest_mixture_of_other_formulas": [{"formula": "Ti2S3", "space_group": "Cc", "share_of_atoms": 0.536, "formation_energy_eV_per_atom": -1.641, "structure_is_by_analogy": true}, {"formula": "MgS", "space_group": "Fm-3m", "share_of_atoms": 0.286, "formation_energy_eV_per_atom": -1.677, "structure_is_from": "the Materials Project"}, {"formula": "Y2S3", "space_group": "Ia-3", "share_of_atoms": 0.179, "formation_energy_eV_per_atom": -2.408, "structure_is_by_analogy": true}], "energy_above_that_mixture_meV_per_atom": 71}, "structure": {"cell": {"a": 7.385, "c": 18.716}, "sites": [["Y", "3a", 0, 0, 0], ["Mg", "6c", 0, 0, 0.3719], ["Ti", "9d", 0.5, 0, 0.5], ["S", "6c", 0, 0, 0.2402], ["S", "18h", 0.1604, 0.8396, 0.0931]], "relaxed_in": "r²SCAN", "before_relaxation": {"source": "a calculated one from the Materials Project", "space_group": "R-3m", "cell": {"a": 7.38, "c": 18.833}, "sites": [["Y", "3a", 0, 0, 0], ["Mg", "6c", 0, 0, 0.373], ["Ti", "9d", 0.5, 0, 0.5], ["S", "6c", 0, 0, 0.2408], ["S", "18h", 0.1603, 0.8397, 0.0938]]}}, "notes_on_the_results": {"notes": ["Through its 6 S, Y shares edges with 6 Ti, and corners with 6 Mg. Through its 4 S, Mg shares corners with 3 Y and 9 Ti. Through its 6 S, Ti shares edges with 2 Y and 4 Ti, and corners with 6 Mg.", "The formation energy is relative to hcp Y (ferromagnetic in r²SCAN, unlike the real metal; the moments lower that metal by about 40 meV per Y atom), hcp Mg, ω-Ti (lower in r²SCAN than its usual form) and orthorhombic S₈.", "The Y₂S₃ in the mixture lies 9 meV per atom below a measured form, which is in space group P2_1/m (COD 4030479).", "Calculated moments can open a gap as narrow as this crystal's in one that is really a metal, as r²SCAN's do in TaSe₂, though a real gap may also be wider."]}, "run_times": {"relaxation_and_ground_state": ["The learned potential PET-MAD, first guess at the structure, which DFT may not use (14 atoms): 12 s on 4 vCPUs (AMD EPYC).", "r²SCAN single point, 8 runs: from 5 s (14 atoms, 50 k-points, light settings) to 24 s (14 atoms, 50 k-points, spin-polarised, light settings) on 4 vCPUs, summing to 2.0 min.", "r²SCAN single point, 7 runs (spin-polarised): from 8 s (28 atoms, 25 k-points, light settings) to 31 s (28 atoms, 32 k-points, light settings) on 16 vCPUs, summing to 2.3 min.", "r²SCAN relaxation (14 atoms, 4×4×4 k-mesh, spin-polarised, 6 steps): 11 s on 16 vCPUs (Intel Xeon).", "r²SCAN single point with band energies, 3 runs (28 atoms, 64 k-points, spin-polarised): from 16 s (bands at 12 k-points) to 44 s (bands at 51 k-points) on 16 vCPUs, summing to 90 s.", "Together these used 73 vCPU-minutes."]}}